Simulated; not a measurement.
{"formula": "NaVO2F2", "space_group": "P2_1", "property": "point defect", "of": {"defect": "F on O's site", "site": ["O", "2a", 0.4065, 0.5116, 0.8598]}, "method": {"name": "r²SCAN supercell at one k-point, searched from several starting structures in PBEsol, relaxed in VASP, given its energies by single points in our DFT code, corrected for its size, and set against HSE06's band edges", "program": "VASP 6.6.1 for the supercells' structures, with our DFT code for their energies, our DFT code for the band edges and the permittivity, and pydefect 0.10.1 for the correction", "known_error": "This sort of defect wasn't checked systematically, but donors' levels deeper than 0.1 eV were 0.4 eV from measured ones on average, and anion vacancies' 0.6 eV; formation energies were 0.5 eV off for Schottky and Frenkel pairs, nearly all in halides, and a like calculation of neutral oxygen vacancies was 0.8 eV off. All those tests but the oxygen vacancies' had VASP's energies for the supercells, and not our DFT code's. The cells weren't relaxed again in our DFT code, which would usually change the energies only slightly. A capture's relaxation and emission peak are more sensitive to that."}, "notes": ["Charges from +1 to −1 were calculated, in a supercell of 72 atoms whose images lie 9.5 Å apart. There, at one mean-value k-point, away from Γ, VASP relaxed eleven defect structures with PBEsol, and then, with r²SCAN, the best at each charge that the defect held. A relaxation stops, often at its first step in the second functional, once it is predicted to gain under 4 meV more in the first or 8 meV in the second, and that gain is counted. One that runs out of steps may have up to 50 meV left. The size correction (after Kumagai and Oba) uses a static permittivity of 6 to 23 by axis. Of two sites it is on the one that is lowest at a charge of +1, by 0.22 eV in PBEsol. Its other charges were started only there, and on another site its levels may differ.", "Only the nearest neighbours are listed, so longer bonds may be left out. In such a compound of V, HSE06's gap may be too wide as well as too narrow, and the levels' depths err with it. The edges' error also passes into the formation energies of charged states, and of those with a shallow or localised carrier.", "The remaining notes are on the crystal's structure and ground state.", "In a chromate or an alkali metal's vanadate, the gap in r²SCAN can be too wide, as four were by 15 to 23% in our tests."], "caution": "Some of these results are doubtful; see the notes after them.", "structure": {"cell": {"a": 6.38, "b": 3.532, "c": 7.151, "beta": 109.55}, "sites": [["Na", "2a", 0.1294, 0, 0.2143], ["V", "2a", 0.3638, 0.0394, 0.7854], ["O", "2a", 0.2162, 0.0427, 0.5582], ["O", "2a", 0.4065, 0.5116, 0.8598], ["F", "2a", 0.1237, 0.9988, 0.8873], ["F", "2a", 0.3587, 0.4985, 0.2423]], "relaxed_in": "r²SCAN", "starting_structure": "a measured one from the Crystallography Open Database"}, "values": {"host_band_gap_eV": 3.86, "stable_charges": [1, 0], "further_charges_may_be_stable": true, "transition_levels": [{"charges": "+1/0", "above_valence_band_eV": 2.66, "below_conduction_band_eV": 1.2, "kind": "electron localised at the defect"}], "formation_energy_with_fermi_level_at_valence_band_top_eV": {"+1": -3.04, "0": -0.38}, "formation_energy_with_fermi_level_in_mid_gap_eV": -1.11, "growth_for_these_energies": {"favours_the_defect": "most", "chemical_potentials_from_elements_at_0_K_eV": {"F": -2.83, "O": -1.54}, "in_equilibrium_with": ["solid VOF₂ from our own calculations", "solid Na₂VOF₄ from the Materials Project"]}, "opposite_growth": {"chemical_potentials_from_elements_at_0_K_eV": {"F": -2.75, "O": -1.1}, "in_equilibrium_with": ["O₂ gas at 1000 K and 1 bar", "solid NaVO₃ from the Materials Project"], "adds_to_formation_energy_eV": 0.36}, "unpaired_electrons": {"+1": 0, "0": 1}, "capture_of_a_carrier": {"charge_before": 0, "captures": "hole", "zero_phonon_line_eV": 2.66, "relaxation_energy_eV": 1.12, "mean_phonon_energy_meV": 73, "huang_rhys_factor": 15.4, "classical_barrier_to_nonradiative_capture_eV": 0.53, "emission_peak_if_radiative_eV": 1.54, "emission_width_at_300_K_eV": 0.72}}, "ground_state": {"method": "r²SCAN", "program": "our DFT code", "energy_above_hull_meV_per_atom": 0, "magnetic_order": "none"}, "notes_on_the_results": {"notes": ["Its formation energy is below zero at every Fermi level, so either the crystal takes up this defect in bulk, or a competing phase that would limit it isn't listed.", "Aligned by the mean electrostatic potential, HSE06's valence-band top lies 0.72 eV below r²SCAN's, and its conduction-band bottom 0.56 eV above r²SCAN's, whose gap is 2.57 eV with the supercell's settings. Unless it is said below, a deep level stays put while those edges move, so its depth changes by that edge's shift.", "The formation energies and levels are from single points in our DFT code with r²SCAN, at the same k-point, on the structures that VASP relaxed: the perfect cell's and the defect's at a charge of +1, and also as the trapped electron distorts it. The elements' energies are our DFT code's too, as the chemical potentials are. The structures, the spins, the orbitals that decide which states count and the relaxation that follows a capture are VASP's. So are r²SCAN's own gap and band edges above, and the energy by which the perfect crystal traps a carrier, which therefore compares only roughly with the energies here.", "At the level (+1/0) the electron is localised on a single V (one with 3 F and 3 O neighbours). Its energy is taken from the orbital that it fills, in the distorted cell with that orbital empty, since r²SCAN would spread it out, and moves with the conduction-band bottom from r²SCAN to HSE06. It isn't known whether the defect can turn negative, since no starting structure put a second electron into the first one's distortion.", "At a charge of +1, it has 2 V at 1.98 Å, where O had 2 V at 1.74 to 1.93 Å. At a charge of 0 the defect has the localised electron. 78% of its orbital is on one V, with 8% on another V nearby. The first V's 3 bonds to O, of 1.60 to 2.38 Å, lengthen by between 0.00 and 0.16 Å, and its 3 bonds to F, of 1.84 to 1.98 Å, change by between −0.02 and +0.04 Å. Farther out, two O at 3.87 to 6.33 Å move most, by 0.17 to 0.20 Å.", "At a charge of 0 the defect can capture a hole from the valence-band top, which frees 2.66 eV. The atoms then move, by 2.5 amu^½ Å in mass-weighted distance, and give 1.12 eV to phonons, so the emission peaks at 1.54 eV. Of that relaxation, 0.45 eV is the correction for the cell's size, mostly for the ions' polarisation beyond it. The motion and its forces are only those within the cell. By the forces that set off that motion, the phonons' mean energy is 73 meV, and so the Huang–Rhys factor is 15. That makes the band 0.67 eV wide at half its height in the cold, and 0.72 eV at 300 K. The two states' parabolas cross 0.53 eV up, which is the classical barrier to capture without light. Any error in HSE06's gap passes into these energies. Stiff modes rule the phonons' mean energy, so the Huang–Rhys factor is a lower bound. The hole is taken from its band's edge, though by this method it first traps itself in this crystal, by 0.88 eV, which would lower the zero-phonon line by as much. In our tests in GaN, this method's emission peaks were 0.15 to 0.9 eV too low.", "At a charge of −1 the extra electrons spread widely from each of the search's usual starting structures that settled in PBEsol, whose conduction band lies too low. So four distorted starting structures were relaxed again at a k-point where that band lies 0.07 eV higher. None gave a settled structure with those electrons localised in the gap. A DX centre isn't ruled out.", "By this method an electron also traps itself in the perfect crystal, by 0.77 eV, so no more than the rest of its depth binds it to the defect.", "F₂ and O₂ are taken as no richer than at 1000 K and 1 bar, and all else is at 0 K. With the Fermi level less than 3.04 eV above the valence-band top its energy is below zero, so it would form until it had pushed the Fermi level back."]}, "run_times": {"this_property": ["Our DFT code, r²SCAN single point (12 atoms, 60 k-points): 9 s on 4 vCPUs (AMD EPYC).", "Our DFT code, HSE06 single point with band energies (12 atoms, 60 k-points, bands at 4 k-points): 59 s on 16 vCPUs (AMD EPYC).", "Our DFT code, r²SCAN single point with band energies (12 atoms, 128 k-points, bands at 4 k-points): 13 s on 4 vCPUs (AMD EPYC).", "Our DFT code, r²SCAN DFPT Γ-point phonons, permittivity and Born charges with their ground state (12 atoms, 60 k-points, further k-points of its own for the field's response): 30 s on 16 vCPUs (AMD EPYC).", "pydefect, finite-size charge corrections, 14 runs: 2 to 4 s each on 4 vCPUs (AMD EPYC), summing to 43 s.", "Our DFT code, r²SCAN single point, 3 runs (72 atoms, 1 k-point): from 19 s (charged cell) to 24 s on 4 vCPUs (Intel Xeon), summing to 63 s.", "Our DFT code, r²SCAN single point with band energies (12 atoms, 128 k-points, bands at 16 k-points): 30 s on 4 vCPUs (Intel Xeon).", "Its runs, timed or not, include those on the perfect crystal, and any on an element, but not those behind its hull of competing phases."]}}